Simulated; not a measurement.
{"material": "amorphous Ge₂₂Sb₂₀Te₄₈Se₁₀", "family": "selector and phase-change alloys", "design": {"base": "Te", "second": "Sb", "second_percent": 20, "third": "Ge", "third_percent": 22, "fourth": "Se", "fourth_percent": 10}, "nominal_atomic_percent": {"Ge": 22.0, "Sb": 20.0, "Se": 10.0, "Te": 48.0}, "method": "One cell of this glass, which learned potentials quenched from the melt and DFT then relaxed. One cell's values scatter about the glass's. The melts were cooled under a load, which was chosen to bring six trial glasses near their measured densities. So fast a quench leaves more disorder than a real glass has, and the composition may really crystallise or unmix. VASP then calculated the cells in r²SCAN+rVV10 at one k-point, without spin. A cell counts as relaxed if no force is over 0.15 eV/Å. A learned potential proposes how the ions follow a strain or a field, and directions in which it slides are pinned. That can leave one cell's modulus a fifth too high. The moduli are Voigt's averages, an upper bound. Neighbours are counted within 0.4 Å of the sum of their covalent radii but not across four-membered rings, and their means are over the atoms. The mean bond length averages each kind of bond's median. The formation energy is from the elements' crystals and molecules, whose runs had their own cutoff and k-meshes, with no correction. The electrons' responses are plain r²SCAN's. The spectrum is of independent electrons on a finer mesh, with the empty bands raised by HSE06's shift. Tauc's line is fitted where α is 100,000 to 400,000 per cm. The index is at 1550 nm, from that spectrum alone. The index leaves out the defects' absorption, below the Tauc gap or under 0.25 eV in r²SCAN. A nearly gapless cell's index can be a fifth from the others'.", "check_against_measurements": {"summary": "Against measurements on chalcogenide films and glasses, this method's mean error, and its root-mean-square error in a change, were: density 3% low and 4% (32 cases, and 1 with no value); Young's modulus 14% low and 20% (32 cases); index 7% high and 11% (18 cases); dielectric constant κ 4% high and 24% (8 cases, and 2 with no value); Tauc gap 22% low and 29% (27 cases). Over amorphous materials of all sorts, they were 1% high and 2% for 50 bond lengths, and 1% high and 13% for 53 coordination numbers. Between like materials the Tauc gap did no better than predicting no change. There were too few cases to judge dielectric constant κ. No formation energy or thermal conductivity was compared.", "properties": {"density": {"bar": "met", "least_change_taken_as_resolved": "10%"}, "Young's modulus": {"bar": "missed, with an error in a change of 20%, against a bar of 13% and 44% for predicting no change", "least_change_taken_as_resolved": "22%"}, "refractive index": {"bar": "missed, with an error in a change of 11%, against a bar of 3.5% and 22% for predicting no change", "least_change_taken_as_resolved": "13%"}, "mean bond length": {"bar": "missed, with an error in a change of 2.7% among films, against a bar of 2% and 22% for predicting no change", "least_change_taken_as_resolved": "4%"}, "mean coordination number": {"bar": "missed, with an error in a change of 13% (15% among films), against a bar of 10% and 69% for predicting no change", "least_change_taken_as_resolved": "17%"}}, "failed": {"Tauc gap, between like materials": "an error in a change of 29%, against a bar of 9% and 24% for predicting no change"}}, "atoms_in_the_cell": {"Ge": 22, "Sb": 20, "Se": 10, "Te": 48}, "density_g_per_cm3": 5.617, "youngs_modulus_gpa": 22.374, "mean_coordination": 2.76, "mean_bond_length_angstrom": 2.731, "formation_energy_ev_per_atom": -0.011, "bulk_modulus_gpa": 18.478, "shear_modulus_gpa": 8.617, "failures": [], "structure_from_the_learned_potential": {"cubic_cell_side_angstrom": 14.652, "positions_angstrom": {"Ge": [[13.618, 9.156, 14.438], [10.345, 9.86, 4.492], [7.825, 7.615, 8.193], [12.51, 5.135, 0.475], [12.08, 12.551, 7.948], [10.094, 7.463, 6.982], [5.451, 3.673, 0.436], [10.55, 9.775, 12.438], [7.063, 4.243, 11.85], [0.373, 6.709, 12.284], [12.493, 8.152, 3.592], [2.378, 5.366, 4.349], [11.316, 11.475, 1.017], [11.419, 4.344, 5.038], [5.32, 12.568, 6.43], [10.458, 13.135, 14.022], [7.358, 3.2, 4.238], [3.855, 2.05, 3.867], [10.77, 1.596, 1.621], [4.002, 12.542, 9.471], [9.49, 7.86, 11.177], [10.452, 0.534, 6.857]], "Sb": [[6.498, 6.564, 4.498], [7.252, 0.753, 9.914], [7.305, 11.12, 0.593], [2.308, 10.32, 9.834], [1.746, 9.253, 3.875], [4.138, 12.59, 2.859], [9.259, 3.875, 8.424], [7.37, 12.611, 4.593], [1.445, 12.978, 6.291], [1.374, 4.223, 12.383], [3.909, 1.468, 12.256], [13.775, 1.582, 14.322], [0.394, 5.124, 8.553], [14.089, 0.884, 9.608], [13.917, 9.417, 7.261], [6.499, 7.174, 0.458], [14.278, 1.583, 5.379], [2.717, 11.044, 12.611], [4.08, 6.523, 8.204], [0.403, 12.982, 12.95]], "Se": [[10.249, 11.928, 3.075], [7.859, 9.133, 10.05], [1.475, 0.047, 10.99], [3.344, 11.156, 5.915], [9.219, 5.32, 5.981], [12.247, 13.501, 5.835], [12.919, 0.649, 1.968], [2.623, 4.585, 9.758], [6.152, 1.883, 13.72], [5.166, 2.347, 10.092]], "Te": [[10.983, 3.222, 14.245], [8.876, 0.083, 0.669], [14.571, 4.057, 4.178], [6.112, 0.939, 3.436], [3.797, 14.459, 7.547], [1.677, 0.105, 0.075], [8.877, 11.116, 6.38], [1.193, 2.045, 7.685], [6.056, 10.43, 3.261], [10.521, 14.041, 9.327], [5.485, 13.3, 0.495], [8.881, 11.873, 12.358], [10.946, 6.471, 9.445], [5.683, 9.486, 13.677], [8.446, 8.237, 3.198], [9.199, 2.458, 11.125], [4.457, 7.319, 2.696], [14.545, 12.414, 8.887], [12.215, 14.368, 12.569], [11.945, 2.792, 7.472], [6.344, 11.728, 8.642], [1.874, 0.287, 3.888], [11.403, 10.074, 8.329], [14.168, 10.917, 4.764], [7.626, 1.698, 7.256], [4.287, 8.377, 10.319], [13.902, 11.652, 1.109], [2.395, 10.839, 1.592], [4.695, 5.632, 13.488], [13.01, 10.33, 11.943], [8.779, 6.2, 13.06], [4.769, 13.387, 11.856], [1.626, 8.498, 13.739], [13.651, 3.507, 10.993], [6.784, 5.388, 9.268], [4.01, 3.722, 5.831], [9.93, 2.07, 4.062], [12.885, 6.977, 5.996], [7.607, 4.346, 1.707], [0.308, 4.277, 0.593], [12.492, 6.633, 12.99], [3.225, 3.38, 1.721], [0.189, 7.44, 2.406], [10.446, 9.116, 0.322], [11.054, 6.076, 2.454], [0.078, 7.651, 9.907], [1.747, 7.021, 6.549], [5.817, 8.434, 6.594]]}}, "structure_relaxed_by_dft": {"cubic_cell_side_angstrom": 14.792, "positions_angstrom": {"Ge": [[13.706, 9.244, 14.505], [10.481, 10.046, 4.485], [7.871, 7.598, 8.305], [12.682, 5.165, 0.363], [12.293, 12.694, 8.124], [10.222, 7.429, 7.201], [5.43, 3.693, 0.405], [10.612, 9.825, 12.569], [7.097, 4.292, 12.004], [0.413, 6.848, 12.353], [12.609, 8.263, 3.424], [2.382, 5.426, 4.371], [11.448, 11.589, 0.997], [11.636, 4.376, 5.109], [5.311, 12.7, 6.598], [10.593, 13.25, 14.125], [7.532, 3.382, 4.09], [4.013, 2.145, 4.004], [10.88, 1.64, 1.527], [4.203, 12.619, 9.705], [9.577, 7.897, 11.285], [10.518, 0.353, 6.794]], "Sb": [[6.667, 6.649, 4.587], [7.117, 0.847, 9.98], [7.316, 11.246, 0.772], [2.566, 10.4, 10.046], [1.792, 9.286, 3.938], [4.123, 12.67, 3.009], [9.313, 3.779, 8.408], [7.382, 12.792, 4.704], [1.467, 13.062, 6.503], [1.419, 4.339, 12.443], [3.785, 1.474, 12.387], [13.912, 1.576, 14.362], [0.356, 5.357, 8.471], [14.219, 1.077, 9.692], [14.011, 9.532, 7.325], [6.478, 7.256, 0.539], [14.483, 1.621, 5.349], [2.82, 11.21, 12.809], [4.132, 6.496, 8.377], [0.348, 13.079, 13.014]], "Se": [[10.359, 12.078, 3.054], [8.058, 9.229, 10.056], [1.421, 0.035, 11.001], [3.342, 11.229, 6.125], [9.316, 5.348, 6.073], [12.513, 13.621, 5.993], [12.996, 0.612, 1.84], [2.525, 4.672, 9.752], [6.052, 1.879, 13.808], [5.004, 2.401, 10.208]], "Te": [[11.119, 3.253, 14.269], [8.989, 0.111, 0.586], [14.645, 4.137, 4.228], [6.266, 1.061, 3.472], [3.747, 14.512, 7.854], [1.587, 0.079, 0.053], [8.97, 11.322, 6.42], [1.179, 2.148, 7.717], [6.108, 10.57, 3.401], [10.643, 14.213, 9.371], [5.493, 13.435, 0.693], [8.996, 11.962, 12.481], [11.002, 6.39, 9.602], [5.709, 9.616, 13.92], [8.53, 8.361, 3.17], [9.119, 2.475, 11.201], [4.535, 7.27, 2.809], [14.77, 12.147, 8.98], [12.339, 14.48, 12.612], [11.957, 2.692, 7.465], [6.547, 11.895, 8.749], [2.06, 0.366, 4.108], [11.465, 10.192, 8.358], [14.382, 10.975, 4.803], [7.576, 1.701, 7.312], [4.37, 8.277, 10.578], [14.068, 11.731, 1.021], [2.448, 10.878, 1.668], [4.658, 5.723, 13.681], [13.068, 10.428, 12.055], [8.789, 6.245, 13.148], [4.855, 13.588, 12.074], [1.609, 8.672, 13.877], [13.785, 3.548, 11.159], [6.8, 5.379, 9.439], [4.047, 3.88, 5.932], [10.09, 2.195, 3.958], [12.787, 7.164, 5.957], [7.715, 4.314, 1.485], [0.356, 4.32, 0.47], [12.646, 6.684, 13.029], [3.273, 3.365, 1.818], [0.214, 7.459, 2.453], [10.615, 9.179, 0.324], [11.295, 6.051, 2.388], [0.094, 7.814, 9.959], [1.814, 7.11, 6.589], [5.92, 8.499, 6.667]]}}, "run_times": ["melt and quench on a learned NEP in LAMMPS, and an anneal on PET-MAD-S 1.6, 6 runs (100 atoms): 1,093 to 1,481 s each on 4 vCPUs (AMD EPYC).", "r²SCAN+rVV10 relaxation in VASP, 6 runs (100 atoms): 338 to 1,793 s each on 16 vCPUs (AMD EPYC, Intel Xeon).", "r²SCAN response to a field in VASP, 3 runs (100 atoms): 1,926 to 4,438 s each on 16 vCPUs (AMD EPYC, Intel Xeon).", "r²SCAN+rVV10 force constants in VASP, 3 runs (100 atoms): 578 to 994 s each on 16 vCPUs (AMD EPYC, Intel Xeon).", "r²SCAN+rVV10 elastic constants in VASP, 6 runs (100 atoms): 1,130 to 1,704 s each on 16 vCPUs (AMD EPYC, Intel Xeon).", "HSE06 levels in VASP, 4 runs (100 atoms): 217 to 339 s each on 16 vCPUs (AMD EPYC, Intel Xeon).", "r²SCAN optical spectrum in VASP, 4 runs (100 atoms): 605 to 913 s each on 16 vCPUs (AMD EPYC, Intel Xeon).", "r²SCAN response to a field in VASP, with no result: 8,689 s on 16 vCPUs (Intel Xeon)."]}